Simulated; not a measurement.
{"formula": "Bi3MgZn2O8", "space_group": "P-1", "property": "plasma frequency and Fermi velocity", "method": {"name": "r²SCAN", "program": "The DFT code and BoltzTraP2 26.3.1", "known_error": "In our tests on 28 metals, its plasma frequencies missed the measured ones by 13% in the median and were mostly too high, most of all in the magnets Fe and FeSn, at 1.7 and 2.6 times the measured."}, "notes": ["BoltzTraP2 interpolated the bands from 1561 irreducible k-points. The sums over the Fermi surface are at 300 K, without spin–orbit coupling. The plasma frequency is Drude's, unscreened. All electrons are taken to have one mean free path λ, which isn't calculated. Correlations that make electrons heavier are left out.", "These are the figures of the magnetic order that is given, and can change much with that order.", "The remaining notes are on the crystal's structure and ground state.", "Without a U, r²SCAN can turn an insulating oxide or halide with moments into a metal.", "r²SCAN can give a metal moments that are too large, or that the real one lacks, and can choose the wrong order."], "caution": "The crystal's structure or ground state is in some doubt; see the notes after the results.", "values": {"plasma_frequency_eV": 1.32, "rms_fermi_velocity_1e5_m_per_s": 2.19, "resistivity_times_mean_free_path_1e-16_ohm_m2": 67.1, "lowest_plasma_frequency_eV": 0.86, "highest_plasma_frequency_eV": 1.61, "resistivity_times_mean_free_path_along_best_axis_1e-16_ohm_m2": 45.3, "resistivity_times_mean_free_path_along_worst_axis_1e-16_ohm_m2": 142, "spin_polarisation_of_current_percent": -15}, "structure": {"cell": {"a": 5.295, "b": 6.393, "c": 6.637, "alpha": 100.73, "beta": 112.01, "gamma": 91.09}, "sites": [["Bi", "1a", 0, 0, 0], ["Bi", "2i", 0.2912, 0.6856, 0.5717], ["Mg", "1c", 0, 0.5, 0], ["Zn", "2i", 0.3809, 0.2423, 0.8349], ["O", "2i", 0.1342, 0.4554, 0.71], ["O", "2i", 0.1677, 0.9511, 0.7309], ["O", "2i", 0.2666, 0.7705, 0.1733], ["O", "2i", 0.3004, 0.2943, 0.1138]], "relaxed_in": "r²SCAN", "starting_structure": "a calculated one from the Materials Project"}, "ground_state": {"method": "r²SCAN", "program": "dft", "energy_above_hull_meV_per_atom": 78, "magnetic_order": "ferromagnetic", "kind_of_order_is_decided_in_this_method": false}, "notes_on_the_results": {"notes": ["The plasma frequency is 1.61 eV at 9° from b, 1.37 at 8° from c and 0.86 at 9° from the normal to the bc plane, with a root mean square of 1.32.", "The resistivity times λ is 45.3 × 10⁻¹⁶ Ω m² at 12° from b, 64.4 at 5° from c and 142 at 9° from the normal to the bc plane, with a harmonic mean of 67.1.", "The mean plasma frequency is 0.86 eV for the majority spin and 1.00 eV for the minority spin, which add in squares. In these sums the two spins have 0.13 and 0.08 states per eV and atom, with root-mean-square velocities of 1.80 and 2.71 × 10⁵ m/s. With one relaxation time, the current's spin polarisation is 15%, in favour of the minority spin.", "The remaining notes are on the crystal's structure and ground state.", "The magnetic order is undecided, since no order with opposed spins was tried.", "The ground state's Fermi level lies about 0.7 eV above a gap of about 0.3 eV, with 1 electron between them for every 14 atoms, and about 0.7 eV below a gap of about 1.3 eV, with 1 hole between them for every 14 atoms.", "By the formula's charges, its Bi has a partly filled s shell, so in the real crystal those ions may split into two valences, and have no moments. In our tests the lowest forms of BaBiO₃, SrBiO₃ and BiO₂ had two Bi sites and no moments."]}, "run_times": {"this_property": ["r²SCAN single point with band energies, 6 runs (14 atoms, 448 k-points, spin-polarised): from 54 s (bands at 320 k-points) to 87 s (bands at 578 k-points) on 16 vCPUs (AMD EPYC), summing to 6.9 min.", "BoltzTraP2, band interpolation and Boltzmann transport, 3 runs (14 atoms, 2 bands): from 2 s (211 irreducible k-points) to 8 s (1,561 irreducible k-points) on 4 vCPUs, summing to 13 s.", "Together these used 1.9 vCPU-hours."]}}